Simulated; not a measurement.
{"formula": "Hf5MnRu4", "space_group": "P4/mmm", "property": "magnetic ground state among collinear orders", "method": {"name": "r²SCAN", "program": "dft", "known_error": "On metals of V to Ni other than oxides and halides in our tests, it told rightly whether a magnet has a net moment or is an antiferromagnet in 82 of 96, made strong magnets' net moments 14% too large on average, and gave moments to 13 of 22 that have no magnetic order. Its competing phases and elements may have used any of our builds. Put on one zero, their energies agreed within 0.13 meV per atom in nine of ten, but about one magnetic run in fifty ended in another state."}, "notes": ["The moments are spins alone, and a site's is that within a sphere whose radius is about 0.4 of its atom's shortest bond.", "The values with spin–orbit coupling rest on a further run, with no atom moved and the spins started along c. All the others leave it out.", "Moments that are too large can reverse the polarisation's sign, as they do in iron.", "In our tests r²SCAN made most magnetic metals' net moments too large, a few by over half. A weak moment can be several times too large, and even a large one may not be real."], "caution": "Some of these results are doubtful; see the notes after them.", "structure": {"cell": {"a": 3.211, "c": 16.088}, "sites": [["Hf", "1a", 0, 0, 0], ["Hf", "2g", 0, 0, 0.2026], ["Hf", "2g", 0, 0, 0.4048], ["Mn", "1d", 0.5, 0.5, 0.5], ["Ru", "2h", 0.5, 0.5, 0.1003], ["Ru", "2h", 0.5, 0.5, 0.3004]], "relaxed_in": "r²SCAN", "starting_structure": "a calculated one from the Alexandria database"}, "values": {"magnetic_order": "ferromagnetic", "kind_of_order_is_decided_in_this_method": false, "net_moment_μB_per_formula_unit": 0.11, "magnetisation_T": 0.008, "site_moments_μB": {"Mn": 0.21}, "spin_polarisation_at_fermi_level_percent": -32, "with_spin_orbit": {"sizes_of_spin_moments_μB": {"Mn": 0.22}, "net_spin_moment_μB_per_formula_unit": 0.12}, "without_it_on_the_same_k_points": {"sizes_of_spin_moments_μB": {"Mn": 0.21}, "net_spin_moment_μB_per_formula_unit": 0.11}, "list_of_orders": [{"order": "parallel spins", "energy_meV_per_magnetic_atom": 0}, {"order": "spins opposed in all of the Mn–Mn pairs at 16.11 Å", "energy_meV_per_magnetic_atom": 0.2}, {"order": "no moments", "energy_meV_per_magnetic_atom": 1.4}]}, "ground_state": {"method": "r²SCAN", "program": "dft", "energy_above_hull_meV_per_atom": 28}, "notes_on_the_results": {"notes": ["By their coarse meshes of k-points, the list's energies can be several meV off.", "The polarisation is averaged over about 0.1 eV, and is negative since it favours the minority spin.", "The magnetic order is undecided, since the lowest states are too close to rank with confidence. The values are for one of them. DFT often gives a metal weak moments that the real one lacks, so this one's may not be real.", "This is the lowest state found from 12 collinear starts. The list's distances and energies, per Mn, are from rougher runs with fewer k-points, on the structure relaxed from parallel spins. With the two compared states relaxed and with the full k-points, the best other state lies 0.1 meV per Mn higher."]}}